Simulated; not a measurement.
{"formula": "MgTiPd", "space_group": "P4/nmm", "property": "optical response and colour of a metal", "method": {"name": "r²SCAN", "program": "dft", "known_error": "In our tests on 21 metals, its reflectance near 633 nm missed the measured one by 4 percentage points in the median, but by 19 to 28 in copper, TiN and AuAl₂, and in an earlier test by 38 in VN."}, "notes": ["The spectrum is that of independent particles, without local fields or spin–orbit coupling. The free electrons' damping isn't calculated, but taken as 0.1 eV. The transitions between bands are smeared by 0.1 eV, and their lifetimes, which would smooth peaks and dips, are left out.", "A reflectance is a flat surface's at normal incidence, and the colour is that of its mirror reflection in daylight. They and ε are means over polarisations. The film is free-standing and has that mean ε, and the sunlight is AM1.5G. The sphere is far smaller than the wavelength, and a value for a range is a mean over photon energy. The dip is the lowest clear local minimum from 390 to 750 nm, and its place is only rough.", "The lowest plasmon is taken as the first energy at which ε₁ rises through zero with an ε₂ under 2, or under 5 if that zero is sharp. The strongest peak of energy loss can lie far higher. Over 8 eV ε₁ often grazes zero, so the plasmon can be many eV wide, and another zero could have counted. Its energy hasn't been tested against measurement."], "structure": {"origin_choice": 2, "cell": {"a": 3.052, "c": 10.984}, "sites": [["Mg", "2c", 0.25, 0.25, 0.1125], ["Ti", "2c", 0.25, 0.25, 0.4188], ["Pd", "2c", 0.25, 0.25, 0.7288]], "relaxed_in": "r²SCAN", "starting_structure": "a calculated one from the Alexandria database"}, "values": {"unscreened_plasma_energy_of_free_electrons_eV": 4.55, "least_unscreened_plasma_energy_over_polarisations_eV": 3.34, "polarisation_of_plasmon_and_onset": "across c", "lowest_plasmon_eV": 10.04, "interband_onset_eV": null, "reflectance_percent": {"450 nm": 63, "550 nm": 65, "633 nm": 60, "650 nm": 61}, "permittivity_at_633_nm": {"ε1": -3.7, "ε2": 25}, "dip_in_reflectance": {"wavelength_nm": 620, "reflectance_percent": 60}, "interband_ε2": {"0.5 eV": 61, "0.75 eV": 28, "1 eV": 22, "1.25 eV": 27, "1.5 eV": 38, "2 eV": 26, "3 eV": 10, "5 eV": 6.2}, "plasmonic_quality_−ε1/ε2_at_633_nm": 0.15, "colour_CIELAB": {"L*": 84, "a*": -3, "b*": 1, "C*": 3}, "sunlight_absorbed_by_an_opaque_piece_percent": 37, "daylight_through_a_10_nm_film_percent": 17, "width_of_hyperbolic_range_eV": 0.0, "absorption_of_a_small_sphere_in_water_um2_per_um3": {"400 to 700 nm": 15, "700 to 1350 nm": 4.5}, "mean_interband_ε2_from_800_to_2500_nm": 31}, "ground_state": {"method": "r²SCAN", "program": "dft", "energy_above_hull_meV_per_atom": 0, "magnetic_order": "none"}, "notes_on_the_results": {"notes": ["The free electrons' plasma energy is 4.55 eV (5.1 across c and 3.3 along c). The plasmon is given for light polarised across c, where the crystal conducts best. That polarisation's ε₁ first rises through zero at 1.08 eV, but with an ε₂ of 22 that is too damped to count as a plasmon. The lowest zero that is sharp, or has little loss, is the plasmon at 10.04 eV.", "Up to 8 eV, the mean ε₂ of the transitions between bands has local peaks of 38 at 1.5 eV and 12 at 3.6 eV. For light polarised across c, the ε₂ of the transitions between bands is already over 1 at 0.3 eV, the lowest energy that is looked at, so no onset is given. A clear window, in which it stays under 1 just above the plasmon, is looked for only where the plasmon lies under 5 eV.", "At 633 nm, depending on the polarisation, it reflects 59% across c and 62% along c, a contrast of 3 points.", "Between 0.5 and 5 eV, a small sphere of it in water absorbs with its most prominent peak at 3.20 eV, where its cross-section for each volume is 40 μm² per μm³ and ε is −2.6 + 7.6i for the polarisation that absorbs most. By 5 eV that cross-section has risen further, to 86. The sphere's plasmon needs ε₁ near −3.5 and a small ε₂.", "From 0.98 eV to 1.08 eV, ε₁ is negative for one polarisation and positive for another, and that is the widest of several such stretches. But to count as hyperbolic it has to be larger in size than ε₂ in both, and no such range is 0.05 eV wide. Within that stretch it comes nearest at 1.04 eV, where ε is −2.7 + 21i across c and 4.3 + 30i along c.", "The remaining notes are on the crystal's structure and ground state.", "The crystal's relaxation began in space group P2_1/m with 6 atoms in the primitive cell, and ended within 0.03 Å of the higher symmetry of space group P4/nmm."]}, "run_times": {"this_property": ["r²SCAN single point with independent-particle optics (6 atoms, 588 k-points, 147-point k-mesh for the optics, 93 bands, k·p interpolation between the k-points): 45 s on 4 vCPUs (AMD EPYC)."]}}